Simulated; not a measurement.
{"formula": "LiBaCrF6", "space_group": "P2_1/c", "property": "magnetic ground state among collinear orders", "method": {"name": "r²SCAN+U (U = 1 eV on Cr)", "program": "dft", "known_error": "On oxides and halides with a U in our tests, it told rightly whether a magnet has a net moment or is an antiferromagnet in 158 of 184, missed measured ordered moments by 0.3 μB on average, and gave an order to 10 of 11 that really have none. Its competing phases and elements may have used one too. Put on one zero, their energies agreed within 0.13 meV per atom in nine of ten, but about one magnetic run in fifty ended in another state."}, "notes": ["The moments are spins alone, and a site's is that within a sphere whose radius is about 0.4 of its atom's shortest bond.", "In our tests on five chlorides and bromides, the gap in r²SCAN with a U was up to 1.5 eV too narrow. We have tested no fluoride, whose gap may be several eV too narrow."], "caution": "Some of these results are doubtful; see the notes after them.", "values": {"magnetic_order": "ferromagnetic", "kind_of_order_is_decided_in_this_method": false, "net_moment_μB_per_formula_unit": 3.0, "magnetisation_T": 0.29, "site_moments_μB": {"Cr": 2.39}, "list_of_orders": [{"order": "parallel spins", "energy_meV_per_magnetic_atom": 0}, {"order": "spins opposed in all of the Cr–Cr pairs at 5.12 Å, all at 5.17 Å and all at 5.47 Å", "energy_meV_per_magnetic_atom": 0.1}, {"order": "spins opposed in none of the Cr–Cr pairs at 5.12 Å, none at 5.17 Å and half at 5.47 Å", "energy_meV_per_magnetic_atom": 0.1}, {"order": "spins opposed in all of the Cr–Cr pairs at 5.12 Å, none at 5.17 Å and none at 5.47 Å", "energy_meV_per_magnetic_atom": 0.1}]}, "structure": {"cell": {"a": 5.379, "b": 10.381, "c": 8.618, "beta": 91.04}, "sites": [["Li", "4e", 0.2403, 0.0899, 0.1791], ["Ba", "4e", 0.3021, 0.6862, 0.0029], ["Cr", "4e", 0.2393, 0.0876, 0.7685], ["F", "4e", 0.077, 0.6598, 0.6941], ["F", "4e", 0.1032, 0.5826, 0.2922], ["F", "4e", 0.1649, 0.0921, 0.5504], ["F", "4e", 0.3398, 0.104, 0.979], ["F", "4e", 0.3971, 0.2476, 0.242], ["F", "4e", 0.4605, 0.5053, 0.7989]], "relaxed_in": "r²SCAN+U (U = 1 eV on Cr)", "starting_structure": "a calculated one from the Materials Project"}, "ground_state": {"method": "r²SCAN+U", "program": "dft", "energy_above_hull_meV_per_atom": 3}, "notes_on_the_results": {"notes": ["By their coarse meshes of k-points, the list's energies can be several meV off.", "The lowest orders that were compared lie within 1 meV per magnetic atom of each other, so in this method the crystal would order only below about 10 K, if at all, unless other pairs of spins couple more strongly.", "The magnetic order is undecided, since the lowest states are too close to rank with confidence. One of them has opposed spins and no net moment, and the values are for another.", "This is the lowest state found from 14 collinear starts. The list's distances and energies, per Cr, are from rougher runs with fewer k-points, on the structure relaxed from parallel spins. With the full k-points, and relaxed only where that promised a gain, the best other state lies 0.1 meV per Cr higher. The gap depends on the order: in r²SCAN+U and on the same k-points, another state, with opposed spins and no net moment, has a gap that is 0.10 eV wider. The list leaves out further states, from +0.1 up."]}}